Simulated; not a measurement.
{"step": "CF3* → CF2* + F*", "face": "Pt(111)", "about": "Part of a network of reactions for the thermal atomic layer deposition of Pt on itself. The slab was cut from the crystal at rev-vdW-DF2's lattice (a = 3.954 Å), and is 6.8 Å thick, with its lowest 50% of atoms held. In rev-vdW-DF2's tests of this slab with Cl, CO and an adatom, a finer k-mesh than the energies' moved an energy of adsorption by up to 0.02 eV (1.5%), a wider cell (where the site was the same) by 0.03 eV (1.7%), and more held layers by 0.04 eV (2.7%), where the percentages are of those energies' mean size.", "method": "Plane-wave PAW DFT in our DFT code. rev-vdW-DF2 made the structures and vibrations, from starts that learned potentials proposed, and r²SCAN+rVV10, optB88-vdW and RPBE are single points on those structures. optB88-vdW is close kin to rev-vdW-DF2, so their agreement shows little, and RPBE has no dispersion, so it binds large fragments too weakly. A star marks what is adsorbed. Each fragment is alone in its cell on a clean face, where a film that grows is crowded and rough. Energies are electronic, with no zero-point energy unless they say so. The slab is Pt76, with its lowest 38 atoms held, in a cell of 1.29 nm² by 22.5 Å, with a dipole correction. Its k-mesh is 2×2 shifted for structures and 3×3 shifted for energies, which are extrapolated from a Gaussian smearing of 0.2 eV. Each energy had a search for lower electronic states. rev-vdW-DF2's also tested for a magnet, and the other methods have spin only where it found one. Wavenumbers are with the slab held still, so by the reduced mass the stretch of a bond to one of its atoms is too low, by up to about half where that atom is much the lighter. Reactants and products are each at their lowest found, and apart, from runs that aren't among those timed here. Atoms count as bonded within 1.22 times the sum of their covalent radii plus 0.1 Å, and hollows of different stacking aren't told apart.", "search": "The learned potential PET-MAD began 18 scans and 40 guesses with the bonds half made, and refined the lowest, which it also tried at 24 other places. Another learned potential climbed from 32 copies of the lowest tops. DFT tried 1 of the lowest paths, and a lower one may exist. Moves between sites and conformers are taken to be faster than the step. One calculator jumped between all these structures, which is the likely cause of any warning on its trajectory's energy.", "known_errors": ["Against 15 barriers of small molecules on Ru, Rh, Ir and NiAl, derived from measurements (three are those of functionals that match molecular beams, one of them RPBE), the mean absolute error was 0.41 eV (46% of the mean size) in rev-vdW-DF2, 0.50 (55%) in r²SCAN+rVV10, 0.35 (39%) in optB88-vdW and 0.16 (18%) in RPBE. On average rev-vdW-DF2 put the 7 from the gas 0.56 eV (77%) too low, the 5 splittings on the surface 0.29 eV (31%) too low and the 3 recombinations 0.28 eV (22%) too high. In rev-vdW-DF2, 29 differences between them of over 0.2 eV (0.87 on average) were 58% off, and 86% had the right sign. So rev-vdW-DF2 missed our pass mark (0.2 eV and 25%, with differences under 50% off and 85% right in sign). RPBE met it. Trends between faces are barely tested. No measured case had a halogen, a precursor or a large ligand, or was on Mo or a silicide.", "A random 162 steps were searched again on PET-MAD alone, about three times as hard and from another seed. In rev-vdW-DF2 its top was over 0.1 eV lower (about 14% of a typical barrier) in 24, and that much higher in 11. Only 10 of the lower ones were converged saddles that lead to the products, and those were at most 0.5 eV lower.", "As a test of the program alone, VASP made r²SCAN+rVV10 single points on the same structures for 1099 steps of smaller fragments without spin. Its barriers differed from our DFT code's by a mean 0.004 eV (0.6% of their mean size), and by at most 0.03."], "outcome": "The top is a saddle that was converged on DFT's forces, with a negative curvature along its mode. DFT relaxations from its two sides gave the structures before and after it. Those could stop at 0.05 eV/Å, so either may be a shelf and no true minimum.", "top_above_the_reactants_eV": {"rev-vdW-DF2": 0.82, "r²SCAN+rVV10": 0.8, "optB88-vdW": 0.82, "RPBE": 0.93, "range": "0.13 eV, 15% of their mean size (0.02 eV without RPBE)"}, "reaction_energy_eV": {"rev-vdW-DF2": 0.65, "r²SCAN+rVV10": 0.61, "optB88-vdW": 0.67, "RPBE": 0.75, "range": "0.14 eV, 21% of their mean size (0.06 eV without RPBE)", "signs": "agree"}, "rates": {"about": "By transition-state theory, at kT/h over the highest in free energy of the top and the two sides, with no tunnelling, diffusion or count of equivalent paths. Where two fragments meet, a constant is per site, and is to be multiplied by both coverages. The adsorbate's atoms vibrate harmonically on a rigid slab, with imaginary modes and those under 50 cm⁻¹ raised to that, which understates the entropy of what is loosely bound.", "°C": [200, 300, 400], "forward": {"rev-vdW-DF2_zero_point_change_to_the_top_eV": -0.04, "rev-vdW-DF2_prefactor_over_the_top_at_300_°C_per_s": "4.3e+12", "log10_rate_constant_per_s": {"rev-vdW-DF2": [4.3, 5.8, 6.8], "r²SCAN+rVV10": [4.5, 6.0, 7.0], "optB88-vdW": [4.3, 5.8, 6.8], "RPBE": [3.2, 4.9, 6.1], "range": [1.3, 1.1, 0.9], "range_without_RPBE": [0.2, 0.2, 0.2]}}, "backward": {"rev-vdW-DF2_zero_point_change_to_the_top_eV": 0.01, "rev-vdW-DF2_prefactor_over_the_top_at_300_°C_per_s": "5.1e+12", "log10_rate_constant_per_s": {"rev-vdW-DF2": [10.8, 11.2, 11.4], "r²SCAN+rVV10": [10.5, 10.9, 11.2], "optB88-vdW": [11.0, 11.3, 11.5], "RPBE": [10.8, 11.1, 11.4], "range": [0.5, 0.4, 0.3], "range_without_RPBE": [0.5, 0.4, 0.3]}}}, "in_rev-vdW-DF2": {"apart": {"CF3*": "C to 1 Pt", "F*": "F to 1 Pt", "CF2*": "C to 2 Pt"}, "along_the_path": {"before": {"eV_against_the_top_on_the_structures_mesh": -0.82, "parting_C2–F4_Å": 1.36, "bonded": "C to 1 Pt"}, "top": {"eV_against_the_top_on_the_structures_mesh": 0.0, "parting_C2–F4_Å": 2.24, "bonded": "C to 1 Pt; F to 1 Pt"}, "after": {"eV_against_the_top_on_the_structures_mesh": 0.0, "parting_C2–F4_Å": 2.48, "bonded": "C to 1 Pt; F to 1 Pt"}}, "at_the_top": {"bonds_to_the_slab_Å": {"C2–Pt(s)": [1.9], "F4–Pt(s)": [2.04]}, "own_bonds_Å": {"F1–C2": 1.3, "C2–F3": 1.3}, "bader_charge_e": -0.41, "bader_charges_e": {"F1": -0.62, "C2": 1.39, "F3": -0.62, "F4": -0.57}, "work_function_eV": {"clean": 5.95, "with_it": 5.94}, "d_band_centre_of_the_bonded_atoms_when_clean_eV": -2.18, "largest_move_of_a_slab_atom_Å": 0.19, "wavenumbers_cm-1": "89i 63 80 95 173 296 296 362 490 669 1188 1204", "structure_Å": "F1 0.00 0.00 2.82; C2 0.48 0.95 2.07; F3 0.89 1.92 2.84; F4 2.51 0.01 2.06; Pt(s) 0.26 1.09 0.18; Pt(s) 2.89 -0.05 0.05"}}, "run_times": ["a search for a fragment's poses with the learned potential PET-MAD (80 atoms): 433 s on 16 vCPUs (AMD EPYC).", "a search for a step's saddles with the learned potential PET-MAD (80 atoms): 515 s on 16 vCPUs (AMD EPYC).", "rev-vdW-DF2 search for a saddle and its ends in our DFT code, with the learned potential PET-MAD choosing the steps (80 atoms): 1,190 s on 16 vCPUs (Intel Xeon).", "rev-vdW-DF2 relaxation of a slab in our DFT code (76 atoms): 85 s on 16 vCPUs (Intel Xeon).", "rev-vdW-DF2 single point on a slab in our DFT code, with a search for lower electronic states, 3 runs (76 to 80 atoms): 46 to 482 s each on 16 vCPUs (AMD EPYC, Intel Xeon).", "r²SCAN+rVV10 single point on a slab in our DFT code, with a search for lower electronic states, 2 runs (76 to 80 atoms): 184 to 208 s each on 16 vCPUs (AMD EPYC).", "optB88-vdW single point on a slab in our DFT code, with a search for lower electronic states, 2 runs (76 to 80 atoms): 70 to 71 s each on 16 vCPUs (AMD EPYC).", "RPBE single point on a slab in our DFT code, with a search for lower electronic states, 2 runs (76 to 80 atoms): 78 to 115 s each on 16 vCPUs (AMD EPYC, Intel Xeon).", "searches for saddles and their ends with a learned potential, and not DFT (80 atoms): 13 s on one shared H100.", "rev-vdW-DF2 force constants of an adsorbate by finite differences in our DFT code (80 atoms): 894 s on 16 vCPUs (Intel Xeon)."]}